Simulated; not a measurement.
{"formula": "Tb4HfAl15", "space_group": "R-3m", "property": "barrier to an atom's migration", "of": {"atom": "Al", "mechanism": "vacancy", "path": "the easiest that leads in all three directions"}, "method": {"name": "r²SCAN in a supercell, on paths from nudged elastic bands in the learned potential PET-OMat", "program": "Our DFT code, with UPET 0.3.1 and ASE 3.30 for the paths", "known_error": "For vacancies in eight pure metals in our tests, plain r²SCAN missed measured barriers by 0.12 eV on average."}, "notes": ["The barrier is the least energy, above the lowest form of one isolated vacancy, at which the hops that were found join into one network in three directions. The energy to make the vacancy, its binding to other defects, and zero-point motion are left out.", "The supercell has 80 atoms and repeats every 12.0 Å, with the crystal's lattice held. The vacancy is neutral, since the crystal is a metal.", "The potential's own figures and the size corrections come from structures that the learned potential PET-OMat relaxed and DFT didn't. The potential was trained on PBE.", "Each energy has its own size correction, for the strain between the defect and its periodic copies, which the potential finds in a cell of 320 atoms.", "An element's sites are numbered in the order in which the structure lists them.", "The search follows a limited number of forms and hops, and can miss a lower path.", "Fixed settings of the search for hops, unless a run says otherwise: BFGS relaxes the defect's forms to 0.015 eV/Å or for 150 steps, whichever comes first. Each hop is first relaxed halfway along, in up to 5 of the roomiest ways past the atoms in between. Only hops that may bear on a barrier, and a few more, get a band, by one of those ways. Another way gets one only if its middle lies below that band's top, so a lower way can be missed. A band starts with 5 to 9 images between its ends, and has springs of 1 eV/Å² and the improved tangent. FIRE moves it to 0.3 eV/Å or for 25 steps, and then, with its top image climbing and looser limits for the others, to 0.04 eV/Å or for 80 steps. A band that passes a resting place is split there. A top image that hasn't settled is then moved on its own, by BFGS. A hop is given up if its ends relax to other places, if over 0.12 eV/Å is left on its top image, or if an atom jumps over 2.2 Å between images. In a larger cell BFGS relaxes each form and saddle to 0.01 eV/Å or for 110 steps, with a saddle kept from moving along its unstable mode, or along its band if none is found. It counts as lost there if its fastest atom's distance to one of its 4 nearest neighbours changes by over 0.3 Å. Any band still running 120 minutes into the search is stopped, and so is any relaxation at 180 minutes.", "Fixed settings of the denser bands in PET-OMat: up to 12 hops that still have no saddle, and may decide the easiest path or the barrier that was asked for, get such bands from two starts, and keep the lower. Those have 7 to 35 images between their ends, whatever number the run has set, and springs of 5 eV/Å². FIRE moves them whole for up to 250 steps, and only then do their top images climb, by BFGS. They are given up 220 minutes into the search, and in this potential the search's other two limits on time are 180 minutes longer than usual.", "Fixed settings of DFT's correction of a hop: it takes up to 10 quasi-Newton steps, which start from the potential's force constants and move no atom over 0.2 Å. They end once the next is predicted to change the energy by under 0.02 eV, or 0.06 after the last that is allowed, and that change is added. A saddle whose first forces reach 0.15 eV/Å (rms) is also tested by a step off it, if any step is left.", "The values leave out spin–orbit coupling.", "The remaining notes are on the crystal's structure and ground state.", "Tb is calculated as trivalent, with its 4f electrons held in the core, so their moment and levels are left out. Its PAW file is pslibrary's, regenerated with an added f projector that was set by agreement with VASP.", "The ground state's values with spin–orbit coupling are our DFT code's without it, plus the changes that VASP finds in r²SCAN, since our DFT code can't add it with our PAW files that hold 4f electrons in the core."], "caution": "Some of these results are doubtful; see the notes after them.", "structure": {"cell": {"a": 6.01, "c": 35.789}, "sites": [["Tb", "6c", 0, 0, 0.131], ["Tb", "6c", 0, 0, 0.3997], ["Hf", "3a", 0, 0, 0], ["Al", "9e", 0.5, 0, 0], ["Al", "18h", 0.1523, 0.8477, 0.7309], ["Al", "18h", 0.1648, 0.8352, 0.2]], "relaxed_in": "r²SCAN", "starting_structure": "a calculated one from the Materials Project"}, "values": {"barrier_in_all_three_directions_eV": 0.91, "hops_calculated_in_DFT": [{"between": "Al2 and Al1", "length_Å": 2.84, "saddle_above_the_lowest_form_eV": 0.8}, {"between": "Al3 and Al2", "length_Å": 2.98, "saddle_above_the_lowest_form_eV": 0.91}], "energy_above_the_lowest_form_eV": {"Al3": 0.0, "Al2": 0.02, "Al1": 0.08}, "neighbours_of_the_moving_atom": {"at_the_limiting_saddle": "3 Al at 2.54 to 2.68 Å and 3 Tb at 2.93 to 3.43 Å", "nearest_other_atom_there": "Al at 2.98 Å", "nearest_Al_there_had_they_not_moved": "2.20 to 2.58 Å", "nearest_Al_when_it_is_on_its_lattice_site": "6 at 2.75 to 2.98 Å"}, "size_correction_in_the_barrier_eV": 0.0, "by_the_learned_potential_alone": {"barrier_in_all_three_directions_eV": 0.88, "energies_along_the_limiting_hop_without_size_correction_eV": [0.04, 0.3, 0.7, 0.88, 0.81, 0.69, 0.52, 0.19, 0.0], "limiting_hop_bows_by_Å": 0.7}}, "ground_state": {"method": "r²SCAN", "program": "our DFT code", "energy_above_hull_meV_per_atom": 38, "magnetic_order_without_4f_moments": "none"}, "notes_on_the_results": {"notes": ["As the potential relaxes it, without DFT, the vacancy is lowest at Al2. It is 0.04 eV higher at Al3 and 0.05 eV higher at Al1.", "The potential's figures are counted from its own lowest form, which it puts 0.04 eV below the one that is lowest in r²SCAN.", "For the lowest vacancy and 1 of the other forms, DFT's energy is that of a structure which the potential relaxed and DFT didn't, since DFT's forces on it were already small. The path also needs 1 other kind of hop, with a lower saddle, which this calculation left to the potential. Only hops between Al's own sites were tried, though in an alloy a path through another element's may be lower.", "On the potential's vacancy and saddle, r²SCAN found forces of 0.05 eV/Å (rms). Relaxing the saddle in r²SCAN moved atoms by up to 0.11 Å. That took 1 step for the saddle.", "Of 13 candidate hops, the potential has a finished band for 9. With no correction for the cell's size, it has the limiting hop's top at 0.88 eV. The lowest hops that this calculation left to the potential are one from Al3 to Al3, of 2.96 Å, with its top at 0.58 eV; one from Al2 to Al2, of 2.75 Å along a, at 0.61 eV; one from Al3 to Al3, of 3.04 Å along a, at 0.65 eV. Those with no finished band include one from Al2 to Al2, of 3.26 Å along a, whose roughly relaxed middle lies at 1.51 eV.", "The easiest path, which crosses the crystal in the ab plane, takes 0.56 eV, by a calculation that rests partly on structures which only the potential relaxed.", "In the supercell the potential has 0.65 eV for the saddle that limits its own easiest path, and on the same structures, with no atom moved, a second potential, MACE-MPA-0, has 0.66 eV."]}, "run_times": {"this_property": ["The learned potential PET-OMat, relaxations and nudged elastic bands for a vacancy's hops, then single points of the smaller cell in MACE-MPA-0 (79 atoms, at least 9 paths, minima and saddles relaxed again with 319 atoms): 2.3 min on 16 vCPUs (Intel Xeon).", "The learned potential PET-OMat, finite-difference Hessian to precondition DFT's steps, 5 runs (79 atoms): 46 to 51 s each on 4 vCPUs, summing to 4.1 min.", "Our DFT code, r²SCAN single point, 8 runs (79 atoms, 50 k-points): 61 s to 2.8 min each on 16 vCPUs, summing to 14 min.", "Together these used 4.6 vCPU-hours."]}}